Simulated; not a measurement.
{"step": "Pt(CH2CHCH2)2* → Pt(CH2CHCH2)* + CH2CHCH2*", "covered_by": "Si*, 25 in the cell, or 15.8 a nm²", "face": "PtSi(011)", "about": "Part of a network of reactions for the thermal atomic layer deposition of PtSi on itself. The slab was cut from the crystal at rev-vdW-DF2's lattice (a = 5.657, b = 3.626, c = 5.967 Å), and is 8.2 Å thick, with its lowest 50% of atoms held and Si outermost. In rev-vdW-DF2 it had the lowest surface energy of 37 endings of 9 low-index faces that aren't polar, each in its smallest cell, at chemical potentials midway between those of the film's equilibria with its two neighbouring solids. In rev-vdW-DF2's tests of this slab with Cl, CO and an adatom, a finer k-mesh than the energies' moved an energy of adsorption by up to 0.02 eV (1.4%), and more held layers by 0.11 eV (9.7%), where the percentages are of those energies' mean size.", "method": "Plane-wave PAW DFT in our DFT code. rev-vdW-DF2 made the structures and vibrations, from starts that learned potentials proposed, and r²SCAN+rVV10, optB88-vdW and RPBE are single points on those structures. optB88-vdW is close kin to rev-vdW-DF2, so their agreement shows little. RPBE has no dispersion, so it binds large fragments too weakly, to the slab and to each other. A star marks what is adsorbed. Energies are electronic, with no zero-point energy unless they say so. PET-MAD ran with D3 dispersion. The slab is Pt48Si48, with its lowest 48 atoms held, in a cell of 1.58 nm² by 27.5 Å, with a dipole correction. Its k-mesh is 2×2 shifted for structures and 2×2 shifted for energies, which are extrapolated from a Gaussian smearing of 0.2 eV. Each energy had a search for lower electronic states. rev-vdW-DF2's also tested for a magnet, and the other methods have spin only where it found one. In a bond or a structure the slab's atoms are marked (s) and the layer's (l), and z is from the slab's highest atom under the layer alone. Atoms count as bonded within 1.22 times the sum of their covalent radii plus 0.1 Å, and hollows of different stacking aren't told apart. Wavenumbers are with the slab held still, so by the reduced mass the stretch of a bond to one of its atoms is too low, by up to about half where that atom is much the lighter. The layer is held still too, so the stretch of a heavy atom's bond to one of its light atoms can be several times too low. The layer serves as the surface. Its atoms stay near their places in the lowest arrangement found in which all touch the slab, and none of the slab's moves by over about 1.8 Å. Each energy is taken against that layer alone. Whatever the equation names is added to the whole layer. Whether such a layer would form, or last at a process's temperature, isn't tested here. Each reactant and product is at its lowest found, in a cell of its own with the whole layer.", "the_layer_alone_in_rev-vdW-DF2": {"copies_by_their_bonds": {"Si to 1 Pt and 1 Si": 13, "Si to 1 Si": 7, "Si to 1 Pt and 2 Si": 2, "Si to 2 Pt and 1 Si": 2, "no bond to the slab": 1}, "contacts_of_bonding_length_between_copies": {"Si–Si": 39}, "it_rebuilds_the_face": "It moves atoms of the slab by up to about 0.8 Å."}, "search": "The learned potential PET-MAD began 32 scans, and refined the lowest. Another search began from a low pose of Pt(CH2CHCH2)2* that DFT had relaxed. DFT tried only the lowest few paths, and a lower one may exist. Moves between sites are taken to be faster than the step.", "known_errors": ["Against 15 barriers of small molecules on Ru, Rh, Ir and NiAl, derived from measurements (three are those of functionals that match molecular beams, one of them RPBE), the mean absolute error was 0.41 eV (46% of the mean size) in rev-vdW-DF2, 0.50 (55%) in r²SCAN+rVV10, 0.35 (39%) in optB88-vdW and 0.16 (18%) in RPBE. On average rev-vdW-DF2 put the 7 from the gas 0.56 eV (77%) too low, the 5 splittings on the surface 0.29 eV (31%) too low and the 3 recombinations 0.28 eV (22%) too high. In rev-vdW-DF2, 29 differences between them of over 0.2 eV (0.87 on average) were 58% off, and 86% had the right sign. So rev-vdW-DF2 missed our pass mark (0.2 eV and 25%, with differences under 50% off and 85% right in sign). RPBE met it. Trends between faces are barely tested. No measured case had a halogen, a precursor or a large ligand, or was on Mo or a silicide.", "In all 26 whole reactions that were checked against tabulated enthalpies (of metal halides, carbonyls and RuO₄), all four methods put the way from the gaseous precursor to the film too far uphill, by a mean 1.6 to 1.9 eV a molecule (47% to 57% of the mean size). Their spread doesn't show this error, and how it's shared among the steps is unknown.", "That check is of clean faces. Among spectators only two values were checked, water's binding among O on Ru and CO's barrier to burning among O on Rh (with 0.44 of a layer, against the measured 0.5), and the mean absolute error was 0.18 eV (20% of the mean size) in rev-vdW-DF2, 0.33 (37%) in r²SCAN+rVV10, 0.18 (21%) in optB88-vdW and 0.27 (30%) in RPBE. These are too few for a pass.", "A lower arrangement may exist. A fragment that is no step's reactant has seldom had such a start.", "Of 161 random states and tops on covered faces, a search twice as long from another seed found one lower by over 0.1 eV for 29 (18%), by 1.12 eV at most, and only a higher one for 25. It found one for 1 of the 2 that had none.", "In 14 random cases with no spin in the narrower cells, VASP's r²SCAN+rVV10 gave the saddles' heights over their two ends within 0.008 eV of this program's on average (1.0% of their mean size), and 0.04 eV at worst."], "outcome": "The top is a saddle that was converged on DFT's forces, with a negative curvature along its mode. DFT relaxations from its two sides gave the structures before and after it. Those could stop at 0.05 eV/Å, so either may be a shelf and no true minimum.", "top_above_the_reactants_eV": {"covered": {"r²SCAN+rVV10": 0.89, "optB88-vdW": 0.69, "RPBE": 0.83}, "clean": {"rev-vdW-DF2": 0.56, "r²SCAN+rVV10": 0.57, "optB88-vdW": 0.51, "RPBE": 0.4}}, "top_above_the_free_molecule_eV": {"covered": {"r²SCAN+rVV10": -2.39, "optB88-vdW": -2.46, "RPBE": -0.73, "signs": "agree"}, "clean": {"rev-vdW-DF2": -3.32, "r²SCAN+rVV10": -3.88, "optB88-vdW": -3.42, "RPBE": -2.01}}, "rise_of_the_top_from_the_clean_face_eV": {"r²SCAN+rVV10": 1.49, "optB88-vdW": 0.96, "RPBE": 1.28, "signs": "agree"}, "rates": {"about": "By transition-state theory, at kT/h over the highest in free energy of the top and the two sides, with no tunnelling, diffusion or count of equivalent paths. Where two fragments meet, a constant is per site, and is to be multiplied by both coverages. The adsorbate's atoms vibrate harmonically on a rigid slab, with imaginary modes and those under 50 cm⁻¹ raised to that, which understates the entropy of what is loosely bound. They leave out the layer's own vibrations and the entropy of its arrangements. The products apart have no energy here, so no rise to them is counted.", "°C": [200, 300, 400], "forward": {"rev-vdW-DF2_zero_point_change_to_the_top_eV": -0.01, "rev-vdW-DF2_prefactor_over_the_top_at_300_°C_per_s": "1.5e+12", "log10_rate_constant_per_s": {"rev-vdW-DF2": [5.0, 6.3, 7.1], "r²SCAN+rVV10": [2.7, 4.4, 5.5], "optB88-vdW": [4.9, 6.2, 7.1], "RPBE": [3.4, 4.9, 6.0], "range": [2.3, 1.9, 1.6], "range_without_RPBE": [2.3, 1.9, 1.6]}}, "from_the_gas": {"about": "Of an ideal gas that is trapped at every collision, and then either leaves or takes this step, on 15 sites a nm².", "collisions_per_site_and_s_at_10_Pa": [4800.0, 4400.0, 4100.0], "log10_chance_per_collision": {"rev-vdW-DF2": [0.0, 0.0, 0.0], "r²SCAN+rVV10": [0.0, 0.0, 0.0], "optB88-vdW": [0.0, 0.0, 0.0], "RPBE": [0.0, 0.0, -0.1], "range": [0.0, 0.0, 0.1], "range_without_RPBE": [0.0, 0.0, 0.0]}}}, "in_rev-vdW-DF2": {"apart": {"Pt(CH2CHCH2)2*": "Pt to 3 Si; C to 1 Si", "CH2CHCH2*": "C to 1 Si (×3)"}, "along_the_path": {"before": {"eV_against_the_top_on_the_structures_mesh": -0.08, "parting_Pt1–C15_Å": 2.28, "bonded": "Pt to 3 Si; C to 1 Si (×2)"}, "top": {"eV_against_the_top_on_the_structures_mesh": 0.0, "parting_Pt1–C15_Å": 2.46, "bonded": "Pt to 3 Si; C to 1 Si (×2)"}, "after": {"eV_against_the_top_on_the_structures_mesh": -0.45, "parting_Pt1–C15_Å": 5.0, "bonded": "Pt to 3 Si; C to 1 Si (×2)"}}, "at_the_top": {"bonds_to_the_slab_Å": {"Pt1–Si(l)": [2.37, 2.41, 2.43], "C2–Si(l)": [1.92], "C10–Si(l)": [1.95]}, "own_bonds_Å": {"Pt1–C5": 2.36, "C2–C5": 1.5, "C5–C7": 1.39, "C10–C13": 1.5, "Pt1–C15": 2.46, "C13–C15": 1.37}, "bader_charge_e": -1.97, "bader_charges_e": {"Pt1": -0.77, "C2": -0.62, "C5": -0.05, "C7": -0.1, "C10": -0.61, "C13": -0.04, "C15": -0.08}, "work_function_eV": {"the_layer_alone": 4.58, "with_it": 3.97}, "wavenumbers_cm-1": "20i 55 73 84 100 112 126 142 200 210 275 288 380 394 412 480 533 654 666 675 723 852 876 895 908 910 924 1035 1052 1103 1104 1169 1179 1238 1272 1368 1382 1383 1390 1492 1527 2899 2908 2952 2984 3029 3035 3043 3046 3121 3145"}}, "notes": ["Pt(CH2CHCH2)2* is bound differently on the clean face (Pt to 2 Pt and 1 Si; C to 1 Si (×2)), so the two faces' values are of unlike states.", "The two faces' tops are bound in unlike ways, so their difference includes a change of path."], "doubts": ["Some of these results are doubtful; see the notes after them."], "notes_on_the_results": {"doubts": ["Pt(CH2CHCH2)2* moves an atom of the slab or the layer by 0.85 Å, so it doesn't simply lie on the face as that was cut.", "CH2CHCH2* moves an atom of the slab or the layer by 0.94 Å, so it doesn't simply lie on the face as that was cut.", "The top moves an atom of the slab or the layer by 1.27 Å, so it doesn't simply lie on the face as that was cut."]}, "run_times": ["a search for a fragment's layers with the learned potential PET-MAD (124 atoms): 2,722 s on 16 vCPUs (AMD EPYC).", "anneals by molecular dynamics, and relaxations with a learned potential, and not DFT (121 atoms): 119 s on one shared H100.", "relaxations with a learned potential, and not DFT (121 atoms): 1 s on one shared H100.", "rev-vdW-DF2 relaxation of a slab in our DFT code, 5 runs (121 atoms): 138 to 180 s each on 16 vCPUs (AMD EPYC).", "rev-vdW-DF2 single point on a slab in our DFT code, with a search for lower electronic states, 4 runs (121 to 138 atoms): 43 to 565 s each on 16 vCPUs (AMD EPYC, Intel Xeon).", "a search for a fragment's poses with the learned potential PET-MAD (138 atoms): 1,920 s on 16 vCPUs (AMD EPYC).", "a search for a step's saddles with the learned potential PET-MAD, 2 runs (138 atoms): 3,015 to 4,051 s each on 16 vCPUs (AMD EPYC, Intel Xeon).", "rev-vdW-DF2 search for a saddle and its ends in our DFT code, with the learned potential PET-MAD choosing the steps, 2 runs (138 atoms): 4,324 to 4,445 s each on 16 vCPUs (Intel Xeon).", "r²SCAN+rVV10 single point on a slab in our DFT code, with a search for lower electronic states, 2 runs (121 to 138 atoms): 284 to 398 s each on 16 vCPUs (Intel Xeon).", "optB88-vdW single point on a slab in our DFT code, with a search for lower electronic states, 2 runs (121 to 138 atoms): 41 to 90 s each on 16 vCPUs (AMD EPYC, Intel Xeon).", "RPBE single point on a slab in our DFT code, with a search for lower electronic states, 2 runs (121 to 138 atoms): 62 to 65 s each on 16 vCPUs (Intel Xeon).", "rev-vdW-DF2 force constants of an adsorbate by finite differences in our DFT code, 3 runs (138 atoms): 1,046 to 2,798 s each on 16 vCPUs (AMD EPYC, Intel Xeon)."]}